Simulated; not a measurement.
{"material": "amorphous SiO₂/largely crystalline HfO₂ with an oxide layer of 75% W and 25% Yb", "family": "dipole layers between amorphous silica and largely crystalline hafnia", "design": {"dopant": "W", "codopant": "Yb", "share": 25}, "added_cations_1e14_per_cm2": {"W": 5.44, "Yb": 1.81}, "method": "Learned potentials made this structure. NEP89 quenched the two films, and PET-MAD relaxed them, and then, with every mass set to 25 u, melted the middle of the stack at 5000 K, held it at 3200 K for 4.5 ps, cooled it to 1400 K in 9 ps and then to 100 K, and relaxed it. r²SCAN in VASP at 420 eV (PAW, Γ point, dipole correction) then relaxed it for up to 12 steps, towards 0.12 eV/Å. Atoms tagged 0 stayed where the potentials put them, and those tagged 2 moved as one body. A threshold shift is the vacuum step of a blank, which is the same stack with a layer of HfO₂, less this stack's. The learned potential is poor for open 4f shells, so it melted Lu in place of Yb, and only the DFT relaxation tells the two apart. There Yb is trivalent, with its 4f electrons held in the core, so their levels are left out of the gap. Our DFT code has no PAW file of Eu, Gd or Yb with 4f in the core, so VASP calculated these cells. The undoped ones are our DFT code's.", "check_against_measurements": "This method missed its check: for six elements, differences between mean shifts were 0.32 V off, where 0.25 was allowed and predicting no change gives 0.44. That supports a large change's direction, and not its size. The other quantities are unchecked. No measured shift was compared for W. No measured shift was compared for Yb.", "limits": "There is no silicon channel, gate metal or fixed charge, and the layer was put at the interface by hand. The potentials have no explicit long-range electrostatics. PET-MAD's energies favour large dipoles more than r²SCAN's do, so it probably exaggerates differences between layers. The slab's free faces can set its gap. The melt's height is fixed by an assumed volume for each oxide, which the added thickness mostly repeats.", "note": "This is one small glass. Its step scatters from glass to glass by 0.6 to 1.2 V, depending on the layer, so only the mean of many is a prediction. A state's shares are of its weight inside VASP's PAW spheres, and another division would give other shares.", "zero_of_the_shifts": "The blank only adds HfO₂ to HfO₂, which should shift nothing, yet its vacuum step lies 0.26 ± 0.05 V from that of the stack with no layer, for an unknown cause. So the zero of these shifts is unsure by about that much, and those from the blank were mostly more negative than the measured ones. This layer's mean shift is negative from the blank and positive from the stack with no layer, so the calculation doesn't show which way it moves a threshold.", "threshold_shift_of_all_cells_V": {"mean": -0.183, "standard_error": 0.09, "cells": 126, "mean_from_the_stack_with_no_layer": 0.083}, "r2SCAN": {"vacuum_step_hafnia_less_silica_eV": 1.057, "slab_gap_eV": 1.746, "highest_filled_state_shares": {"O": 0.94, "Si": 0.0, "Hf": 0.06, "W": 0.0, "Yb": 0.0}, "lowest_empty_state_shares": {"O": 0.48, "Si": 0.31, "Hf": 0.0, "W": 0.21, "Yb": 0.0}, "threshold_shift_V": -2.915, "largest_force_left_eV_per_angstrom": 0.463, "dopants": {"W": {"effective_coordination_number": 4.29, "oxygen_bond_angstrom": 1.843, "share_of_its_oxygens_on_Si": 0.19, "share_of_its_oxygens_on_Hf": 0.42}, "Yb": {"effective_coordination_number": 6.09, "oxygen_bond_angstrom": 2.209, "share_of_its_oxygens_on_Si": 0.0, "share_of_its_oxygens_on_Hf": 0.77}}, "Si_O_Si_bridges": 44, "oxygens_on_one_Si": 7, "O_O_bonds": 0}, "structure_from_the_learned_potentials": {"cell_angstrom": [10.5, 10.5, 31.0], "elements": "O O Si O Si O O O O O Si Si O O O O O O O Si O O Si O O O O O Si O O O O Si O Si O Si O O Si O O O Si O O O Si O Si Si Si Si Si O O O O O O O O O Si Si Si Si O Si O Si Hf O O O Hf Hf O O O O O O Hf Hf O O O O O O O O O O O O O O O Hf Hf O O Hf Hf O O Hf Hf O O O Hf O O Hf Hf Hf O Hf O O O O O Hf O O Hf Hf O Hf O O O O Hf Hf O O Hf Hf W W O O O O O Yb W O O O O O O O O W O O Yb O O O O O O W W", "tags": "00010011011110000011101100110101000001010110010010111111110011111000000011221221212122212111122122222211211112222122112211212112221121111212111211111111111111111111111111111", "positions_angstrom": [[3.497, 2.172, 6.562], [4.709, 10.22, 8.889], [0.591, 2.062, 8.924], [7.369, 2.495, 9.743], [2.102, 1.363, 6.572], [1.678, 7.81, 5.464], [0.764, 2.062, 10.559], [3.29, 3.958, 12.236], [9.574, 1.588, 8.58], [8.672, 0.303, 10.639], [6.902, 4.032, 10.044], [9.442, 5.191, 11.579], [5.575, 3.856, 10.945], [1.025, 2.388, 5.907], [9.637, 4.157, 6.655], [4.038, 8.484, 6.116], [7.383, 0.137, 8.531], [5.687, 0.768, 6.722], [4.989, 7.875, 10.913], [4.444, 4.822, 11.578], [10.317, 5.905, 10.408], [10.448, 8.305, 9.197], [4.844, 1.016, 9.839], [8.017, 4.766, 10.913], [1.365, 6.654, 7.845], [8.922, 6.267, 8.276], [8.347, 7.642, 10.531], [2.364, 7.893, 10.119], [2.509, 8.99, 6.222], [9.175, 9.13, 12.594], [2.26, 10.498, 5.697], [3.92, 1.947, 13.669], [4.19, 7.248, 8.493], [8.236, 1.189, 9.399], [9.948, 6.637, 5.929], [6.011, 10.142, 7.863], [7.526, 5.428, 6.235], [3.822, 7.193, 10.031], [5.747, 3.474, 6.637], [4.548, 8.301, 13.381], [4.978, 2.168, 7.176], [9.183, 6.37, 12.678], [10.126, 3.873, 12.147], [4.911, 2.234, 8.82], [9.001, 5.64, 6.784], [6.967, 7.781, 12.743], [5.216, 6.1, 6.597], [1.629, 1.094, 8.12], [0.282, 2.397, 12.112], [0.963, 3.523, 8.284], [5.447, 7.436, 12.42], [9.496, 7.04, 9.557], [4.379, 9.077, 14.777], [2.844, 3.162, 13.566], [8.458, 7.74, 12.165], [3.706, 5.638, 10.407], [5.225, 9.839, 18.102], [1.467, 2.43, 13.19], [6.573, 4.87, 8.69], [2.074, 9.091, 7.775], [5.327, 10.458, 14.651], [2.831, 9.325, 14.866], [9.752, 1.289, 12.703], [4.959, 1.034, 11.368], [8.723, 0.143, 12.236], [6.244, 4.941, 7.083], [4.938, 7.596, 7.125], [1.471, 7.997, 8.77], [6.199, 8.6, 7.397], [1.042, 6.544, 6.246], [1.518, 5.007, 5.962], [0.704, 3.779, 6.682], [9.678, 6.956, 21.34], [6.772, 1.531, 16.561], [6.28, 6.431, 23.721], [9.78, 3.908, 23.531], [6.277, 1.796, 21.64], [8.03, 5.315, 24.013], [8.026, 9.195, 25.467], [6.408, 8.241, 19.741], [6.28, 3.906, 23.529], [7.971, 2.852, 21.542], [2.78, 6.43, 23.722], [2.741, 8.434, 20.04], [4.53, 5.316, 24.013], [1.028, 0.068, 23.999], [8.033, 6.756, 25.533], [8.021, 0.407, 21.984], [9.779, 1.187, 23.713], [10.472, 9.17, 15.738], [3.78, 4.708, 17.632], [0.267, 4.551, 16.033], [7.438, 7.697, 17.237], [4.527, 9.196, 25.47], [4.53, 6.755, 25.536], [1.099, 2.827, 21.745], [6.277, 9.159, 23.517], [4.528, 3.942, 25.482], [9.78, 6.433, 23.711], [4.528, 1.5, 25.527], [9.78, 9.162, 23.515], [6.281, 7.905, 25.103], [4.342, 4.517, 19.907], [2.714, 5.655, 20.092], [2.78, 9.156, 23.516], [8.105, 4.217, 19.991], [9.817, 1.756, 21.498], [4.452, 0.494, 21.963], [2.721, 10.487, 17.097], [1.029, 5.316, 24.012], [9.78, 7.903, 25.098], [1.03, 3.942, 25.484], [1.029, 1.499, 25.53], [4.682, 2.917, 21.153], [2.78, 7.905, 25.104], [2.779, 1.182, 23.711], [9.876, 3.133, 19.964], [0.961, 9.512, 20.152], [9.78, 2.649, 25.111], [6.279, 2.648, 25.109], [1.215, 4.751, 18.212], [1.667, 8.712, 16.387], [8.028, 3.942, 25.485], [4.538, 5.519, 21.81], [2.778, 3.906, 23.528], [8.099, 5.509, 21.741], [6.27, 0.407, 20.215], [4.528, 0.066, 23.997], [1.025, 6.754, 25.533], [6.279, 1.183, 23.715], [7.996, 9.629, 20.379], [2.807, 1.76, 21.446], [8.029, 1.5, 25.531], [2.778, 7.083, 21.514], [9.514, 8.33, 19.766], [7.946, 8.005, 21.729], [0.903, 5.585, 21.889], [1.028, 9.194, 25.469], [1.043, 4.303, 20.314], [8.029, 0.069, 23.998], [0.878, 8.045, 21.585], [6.276, 5.272, 19.906], [6.276, 6.813, 21.354], [2.779, 2.648, 25.107], [2.502, 1.467, 18.035], [9.989, 5.226, 17.513], [4.773, 6.863, 18.36], [5.163, 5.85, 12.596], [2.662, 3.08, 19.715], [9.74, 0.276, 20.192], [5.017, 8.222, 15.986], [4.503, 9.575, 20.285], [2.383, 4.762, 16.57], [7.81, 10.331, 18.339], [6.452, 2.573, 13.922], [7.18, 0.368, 12.701], [0.817, 1.372, 18.388], [2.362, 2.782, 16.776], [1.147, 0.362, 21.869], [0.862, 9.032, 18.196], [2.187, 6.564, 16.321], [6.337, 1.196, 18.174], [6.95, 2.64, 19.159], [9.826, 5.624, 19.68], [9.291, 8.974, 17.472], [2.84, 4.239, 14.777], [8.404, 4.488, 17.83], [9.889, 6.903, 17.101], [4.634, 7.965, 21.698], [2.763, 0.488, 19.854], [4.574, 1.773, 18.269], [5.791, 8.11, 17.727], [5.619, 1.224, 13.365]]}, "structure_after_r2SCAN": {"cell_angstrom": [10.5, 10.5, 31.0], "elements": "O O Si O Si O O O O O Si Si O O O O O O O Si O O Si O O O O O Si O O O O Si O Si O Si O O Si O O O Si O O O Si O Si Si Si Si Si O O O O O O O O O Si Si Si Si O Si O Si Hf O O O Hf Hf O O O O O O Hf Hf O O O O O O O O O O O O O O O Hf Hf O O Hf Hf O O Hf Hf O O O Hf O O Hf Hf Hf O Hf O O O O O Hf O O Hf Hf O Hf O O O O Hf Hf O O Hf Hf W W O O O O O Yb W O O O O O O O O W O O Yb O O O O O O W W", "tags": "00010011011110000011101100110101000001010110010010111111110011111000000011221221212122212111122122222211211112222122112211212112221121111212111211111111111111111111111111111", "positions_angstrom": [[3.497, 2.172, 6.562], [4.709, 10.22, 8.889], [0.591, 2.062, 8.924], [7.406, 2.533, 9.689], [2.102, 1.363, 6.572], [1.678, 7.81, 5.464], [0.755, 2.073, 10.554], [3.396, 4.047, 12.538], [9.574, 1.588, 8.58], [8.63, 0.34, 10.668], [6.878, 4.028, 10.056], [9.406, 5.201, 11.582], [5.546, 3.792, 10.942], [1.025, 2.388, 5.907], [9.637, 4.157, 6.655], [4.038, 8.484, 6.116], [7.383, 0.137, 8.531], [5.687, 0.768, 6.722], [4.904, 7.885, 11.01], [4.482, 4.794, 11.665], [10.285, 5.894, 10.392], [10.448, 8.305, 9.197], [4.828, 1.012, 9.864], [7.959, 4.807, 10.934], [1.365, 6.654, 7.845], [8.922, 6.267, 8.276], [8.346, 7.671, 10.522], [2.358, 7.835, 10.104], [2.509, 8.99, 6.222], [9.224, 9.162, 12.571], [2.26, 10.498, 5.697], [3.843, 1.762, 13.627], [4.19, 7.248, 8.493], [8.236, 1.189, 9.399], [9.948, 6.637, 5.929], [6.011, 10.142, 7.863], [7.526, 5.428, 6.235], [3.828, 7.149, 10.057], [5.747, 3.474, 6.637], [4.61, 8.122, 13.607], [4.978, 2.168, 7.176], [9.19, 6.403, 12.658], [10.069, 3.861, 12.103], [4.911, 2.234, 8.82], [9.001, 5.64, 6.784], [6.99, 7.878, 12.712], [5.216, 6.1, 6.597], [1.629, 1.094, 8.12], [0.275, 2.409, 12.121], [0.963, 3.523, 8.284], [5.476, 7.427, 12.489], [9.484, 7.049, 9.56], [4.61, 8.698, 15.138], [2.864, 3.07, 13.733], [8.476, 7.784, 12.164], [3.73, 5.595, 10.468], [5.0, 9.241, 18.478], [1.459, 2.497, 13.173], [6.573, 4.87, 8.69], [2.074, 9.091, 7.775], [5.211, 10.281, 14.785], [3.081, 8.567, 15.506], [9.745, 1.305, 12.708], [4.952, 0.966, 11.388], [8.693, 0.167, 12.271], [6.244, 4.941, 7.083], [4.938, 7.596, 7.125], [1.471, 7.997, 8.77], [6.199, 8.6, 7.397], [1.042, 6.544, 6.246], [1.518, 5.007, 5.962], [0.704, 3.779, 6.682], [9.528, 6.123, 21.776], [6.577, 0.707, 16.911], [6.115, 5.521, 24.112], [9.615, 2.998, 23.922], [6.122, 0.919, 22.106], [7.865, 4.406, 24.404], [7.861, 8.285, 25.858], [6.23, 7.47, 20.077], [6.115, 2.996, 23.921], [7.763, 2.004, 21.898], [2.615, 5.52, 24.114], [2.559, 7.623, 20.494], [4.364, 4.406, 24.404], [0.863, -0.842, 24.39], [7.868, 5.846, 25.924], [7.861, -0.468, 22.373], [9.614, 0.277, 24.104], [10.538, 8.446, 16.129], [3.706, 4.035, 18.196], [0.224, 3.842, 16.456], [7.57, 6.871, 17.628], [4.362, 8.286, 25.862], [4.365, 5.845, 25.928], [0.931, 1.948, 22.117], [6.112, 8.249, 23.909], [4.363, 3.032, 25.874], [9.615, 5.523, 24.102], [4.362, 0.59, 25.919], [9.615, 8.252, 23.907], [6.115, 6.995, 25.495], [4.199, 3.641, 20.41], [2.602, 4.819, 20.59], [2.615, 8.246, 23.908], [7.942, 3.42, 20.369], [9.62, 0.938, 21.895], [4.287, -0.404, 22.348], [2.508, 9.875, 17.554], [0.864, 4.406, 24.403], [9.615, 6.994, 25.49], [0.865, 3.032, 25.875], [0.864, 0.589, 25.921], [4.524, 2.028, 21.608], [2.615, 6.995, 25.495], [2.614, 0.273, 24.103], [9.688, 2.374, 20.431], [0.788, 8.655, 20.617], [9.615, 1.739, 25.502], [6.114, 1.738, 25.501], [1.138, 3.998, 18.674], [1.708, 8.024, 16.874], [7.863, 3.032, 25.877], [4.428, 4.655, 22.266], [2.613, 2.996, 23.919], [7.924, 4.674, 22.133], [6.15, -0.346, 20.574], [4.363, -0.843, 24.389], [0.86, 5.845, 25.925], [6.114, 0.273, 24.106], [7.849, 8.805, 20.73], [2.645, 0.89, 21.887], [7.864, 0.59, 25.923], [2.633, 6.264, 21.964], [9.438, 7.554, 20.22], [7.772, 7.18, 22.05], [0.726, 4.712, 22.318], [0.863, 8.284, 25.861], [0.887, 3.482, 20.754], [7.864, -0.84, 24.389], [0.73, 7.168, 22.028], [6.064, 4.499, 20.282], [6.113, 5.977, 21.763], [2.614, 1.739, 25.499], [2.317, 0.863, 18.489], [9.929, 4.498, 17.951], [4.779, 6.412, 18.13], [5.362, 5.815, 12.544], [2.519, 2.28, 20.156], [9.565, -0.478, 20.515], [5.722, 8.11, 16.118], [4.334, 8.764, 20.604], [2.35, 4.078, 17.057], [7.524, 9.323, 18.635], [6.334, 2.343, 14.344], [7.169, 0.349, 12.779], [0.605, 0.922, 18.706], [2.34, 2.136, 17.106], [0.976, -0.521, 22.273], [0.79, 8.375, 18.631], [2.145, 5.886, 16.841], [6.121, 0.46, 18.552], [6.915, 1.87, 19.455], [9.711, 4.832, 20.121], [9.299, 8.244, 17.828], [2.855, 3.81, 15.156], [8.295, 3.822, 18.239], [10.033, 6.208, 17.625], [4.492, 7.125, 22.022], [2.561, -0.274, 20.232], [4.434, 1.2, 18.686], [5.991, 7.627, 18.03], [5.564, 1.05, 13.566]]}, "run_times": ["melt and quench of 2 cells with the learned potential PET-MAD, 64 runs (173 atoms): 2,274 to 6,916 s each on 4 vCPUs (AMD EPYC, Intel Xeon).", "r²SCAN relaxation in VASP, 128 runs (173 atoms): 1,358 to 14,206 s each on 16 vCPUs (AMD EPYC, Intel Xeon).", "HSE06 single point in VASP, 4 runs (173 atoms): 2,264 to 3,886 s each on 16 vCPUs (AMD EPYC, Intel Xeon)."]}